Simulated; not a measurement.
{"formula": "K3Cu2O4", "space_group": "Cmcm", "property": "infrared spectrum", "method": {"name": "r²SCAN, from the harmonic vibrations at Γ and the Born charges, with those charges from Berry phases, and with the electronic permittivity in HSE06", "program": "dft", "known_error": "In our tests of r²SCAN on 200 measured infrared and Raman lines of 41 crystals, half of the frequencies were within 1.6% and nine in ten within 7%, soft ones worst, but no intensity was compared with a measurement; none of those tests was on a magnet."}, "notes": ["In our tests HSE06's electronic permittivity was 5% below the measured one in MnO, and 7 to 25% below PBEsol+U's in four oxides.", "By symmetry, the optical modes are 7Ag + 6B1g + 4B2g + 7B3g, seen in Raman spectra alone; 8B1u + 8B2u + 6B3u, seen in infrared spectra alone; and 5Au, seen in neither.", "Only a few kinds of bond are examined in naming a mode's motion, so it may also stretch others.", "The magnetic order has less symmetry than the atoms, and the modes are averaged over its domains, so any splitting that it causes is left out.", "The lines are at their harmonic, transverse frequencies. Stability away from Γ wasn't calculated. Intensities are areas, averaged over directions and for a mole of the formula as it's written. A relative one has the largest as 100, and is null where symmetry forbids the line. Brackets give the direction of the field that is absorbed. Only the main shares of the kinetic energy are given.", "The remaining notes are on the crystal's structure and ground state.", "r²SCAN can choose the wrong magnetic order, or give one to a crystal that really has none."], "caution": "Some of these results are doubtful; see the notes after them.", "structure": {"cell": {"a": 6.084, "b": 8.984, "c": 10.823}, "sites": [["K", "4c", 0, 0.304, 0.25], ["K", "8f", 0, 0.3474, 0.5678], ["Cu", "4a", 0, 0, 0], ["Cu", "4c", 0, 0.9361, 0.25], ["O", "16h", 0.2047, 0.0641, 0.6128]], "relaxed_in": "r²SCAN", "starting_structure": "a calculated one from the Materials Project"}, "values": {"infrared_active_lines": 22, "strongest_line_cm-1": 512, "its_intensity_km_per_mol": 791, "total_intensity_km_per_mol": 2834, "highest_polar_longitudinal_frequency_cm-1": 656, "lines": [{"frequency_cm-1": 9, "symmetry": "B1u (∥ c)", "relative_intensity": 0, "raman_active": false, "kinetic_energy": "K 36%, Cu 33%, O 31%"}, {"frequency_cm-1": 83, "symmetry": "Au", "relative_intensity": null, "raman_active": false, "kinetic_energy": "K 62%, Cu 20%, O 18%"}, {"frequency_cm-1": 93, "symmetry": "Ag", "relative_intensity": null, "raman_active": true, "kinetic_energy": "K 61%, Cu 28%"}, {"frequency_cm-1": 94, "symmetry": "B3g", "relative_intensity": null, "raman_active": true, "kinetic_energy": "K 79%, O 17%"}, {"frequency_cm-1": 106, "symmetry": "B1g", "relative_intensity": null, "raman_active": true, "kinetic_energy": "K 56%, Cu 27%, O 18%"}, {"frequency_cm-1": 120, "symmetry": "B2u (∥ b)", "relative_intensity": 1, "raman_active": false, "kinetic_energy": "K 92%"}, {"frequency_cm-1": 121, "symmetry": "B1u (∥ c)", "relative_intensity": 10, "raman_active": false, "kinetic_energy": "K 65%, Cu 25%"}, {"frequency_cm-1": 123, "symmetry": "B2g", "relative_intensity": null, "raman_active": true, "kinetic_energy": "K 73%, O 27%"}, {"frequency_cm-1": 126, "symmetry": "Ag", "relative_intensity": null, "raman_active": true, "kinetic_energy": "K 96%"}, {"frequency_cm-1": 130, "symmetry": "B3g", "relative_intensity": null, "raman_active": true, "kinetic_energy": "O 43%, K 42%"}, {"frequency_cm-1": 135, "symmetry": "B2u (∥ b)", "relative_intensity": 1, "raman_active": false, "kinetic_energy": "K 94%"}, {"frequency_cm-1": 139, "symmetry": "Ag", "relative_intensity": null, "raman_active": true, "kinetic_energy": "K 51%, Cu 35%"}, {"frequency_cm-1": 140, "symmetry": "B1g", "relative_intensity": null, "raman_active": true, "kinetic_energy": "K 41%, O 31%, Cu 28%"}, {"frequency_cm-1": 141, "symmetry": "B3u (∥ a)", "relative_intensity": 6, "raman_active": false, "kinetic_energy": "K 80%"}, {"frequency_cm-1": 155, "symmetry": "B1u (∥ c)", "relative_intensity": 0, "raman_active": false, "kinetic_energy": "K 95%"}, {"frequency_cm-1": 156, "symmetry": "B3g", "relative_intensity": null, "raman_active": true, "kinetic_energy": "K 88%"}, {"frequency_cm-1": 170, "symmetry": "B2u (∥ b)", "relative_intensity": 11, "raman_active": false, "kinetic_energy": "Cu 49%, K 49%"}, {"frequency_cm-1": 170, "symmetry": "B1g", "relative_intensity": null, "raman_active": true, "kinetic_energy": "K 58%, O 24%, Cu 18%"}, {"frequency_cm-1": 172, "symmetry": "B1g", "relative_intensity": null, "raman_active": true, "kinetic_energy": "O 55%, K 45%"}, {"frequency_cm-1": 173, "symmetry": "B3u (∥ a)", "relative_intensity": 13, "raman_active": false, "kinetic_energy": "K 68%, Cu 17%"}, {"frequency_cm-1": 174, "symmetry": "B2g", "relative_intensity": null, "raman_active": true, "kinetic_energy": "O 73%, K 27%"}, {"frequency_cm-1": 174, "symmetry": "Au", "relative_intensity": null, "raman_active": false, "kinetic_energy": "Cu 43%, K 34%, O 24%"}, {"frequency_cm-1": 175, "symmetry": "B1u (∥ c)", "relative_intensity": 0, "raman_active": false, "kinetic_energy": "K 62%, Cu 26%"}, {"frequency_cm-1": 183, "symmetry": "B2u (∥ b)", "relative_intensity": 7, "raman_active": false, "kinetic_energy": "Cu 69%, K 23%"}, {"frequency_cm-1": 194, "symmetry": "B3g", "relative_intensity": null, "raman_active": true, "kinetic_energy": "K 87%"}, {"frequency_cm-1": 196, "symmetry": "Ag", "relative_intensity": null, "raman_active": true, "kinetic_energy": "K 88%"}, {"frequency_cm-1": 206, "symmetry": "B3u (∥ a)", "relative_intensity": 5, "raman_active": false, "kinetic_energy": "O 79%"}, {"frequency_cm-1": 212, "symmetry": "Au", "relative_intensity": null, "raman_active": false, "kinetic_energy": "O 96%"}, {"frequency_cm-1": 232, "symmetry": "B3u (∥ a)", "relative_intensity": 3, "raman_active": false, "kinetic_energy": "Cu 78%, O 21%"}, {"frequency_cm-1": 245, "symmetry": "B2u (∥ b)", "relative_intensity": 2, "raman_active": false, "kinetic_energy": "Cu 74%, O 24%"}, {"frequency_cm-1": 256, "symmetry": "Ag", "relative_intensity": null, "raman_active": true, "kinetic_energy": "O 75%, Cu 21%"}, {"frequency_cm-1": 262, "symmetry": "B1u (∥ c)", "relative_intensity": 18, "raman_active": false, "kinetic_energy": "Cu 71%, O 26%"}, {"frequency_cm-1": 270, "symmetry": "B3g", "relative_intensity": null, "raman_active": true, "kinetic_energy": "Cu 52%, O 45%"}, {"frequency_cm-1": 318, "symmetry": "B2g", "relative_intensity": null, "raman_active": true, "kinetic_energy": "O 100%", "motion": "stretches Cu–O"}, {"frequency_cm-1": 335, "symmetry": "B2u (∥ b)", "relative_intensity": 17, "raman_active": false, "kinetic_energy": "O 69%, Cu 31%"}, {"frequency_cm-1": 335, "symmetry": "B1u (∥ c)", "relative_intensity": 29, "raman_active": false, "kinetic_energy": "O 51%, Cu 49%"}, {"frequency_cm-1": 413, "symmetry": "Au", "relative_intensity": null, "raman_active": false, "kinetic_energy": "O 97%", "motion": "stretches Cu–O"}, {"frequency_cm-1": 433, "symmetry": "B1g", "relative_intensity": null, "raman_active": true, "kinetic_energy": "O 74%, Cu 26%", "motion": "stretches Cu–O"}, {"frequency_cm-1": 489, "symmetry": "B2g", "relative_intensity": null, "raman_active": true, "kinetic_energy": "O 100%", "motion": "stretches Cu–O"}, {"frequency_cm-1": 494, "symmetry": "B3u (∥ a)", "relative_intensity": 14, "raman_active": false, "kinetic_energy": "O 86%", "motion": "stretches Cu–O"}, {"frequency_cm-1": 503, "symmetry": "B2u (∥ b)", "relative_intensity": 0, "raman_active": false, "kinetic_energy": "O 96%", "motion": "stretches Cu–O"}, {"frequency_cm-1": 512, "symmetry": "B1u (∥ c)", "relative_intensity": 100, "raman_active": false, "kinetic_energy": "O 77%, Cu 23%", "motion": "stretches Cu–O"}, {"frequency_cm-1": 520, "symmetry": "B1g", "relative_intensity": null, "raman_active": true, "kinetic_energy": "O 99%", "motion": "stretches Cu–O"}, {"frequency_cm-1": 528, "symmetry": "Ag", "relative_intensity": null, "raman_active": true, "kinetic_energy": "O 100%", "motion": "stretches Cu–O"}, {"frequency_cm-1": 568, "symmetry": "B3g", "relative_intensity": null, "raman_active": true, "kinetic_energy": "O 80%, Cu 19%", "motion": "stretches Cu–O"}, {"frequency_cm-1": 584, "symmetry": "Au", "relative_intensity": null, "raman_active": false, "kinetic_energy": "O 66%, Cu 34%", "motion": "stretches Cu–O"}, {"frequency_cm-1": 585, "symmetry": "B3g", "relative_intensity": null, "raman_active": true, "kinetic_energy": "O 100%", "motion": "stretches Cu–O"}, {"frequency_cm-1": 600, "symmetry": "B1u (∥ c)", "relative_intensity": 59, "raman_active": false, "kinetic_energy": "O 72%, Cu 28%", "motion": "stretches Cu–O"}, {"frequency_cm-1": 603, "symmetry": "Ag", "relative_intensity": null, "raman_active": true, "kinetic_energy": "O 100%", "motion": "stretches Cu–O"}, {"frequency_cm-1": 612, "symmetry": "B3u (∥ a)", "relative_intensity": 54, "raman_active": false, "kinetic_energy": "O 69%, Cu 31%", "motion": "stretches Cu–O"}, {"frequency_cm-1": 644, "symmetry": "B2u (∥ b)", "relative_intensity": 7, "raman_active": false, "kinetic_energy": "O 76%, Cu 24%", "motion": "stretches Cu–O"}]}, "ground_state": {"method": "r²SCAN", "program": "dft", "energy_above_hull_meV_per_atom": 0, "magnetic_order": "antiferromagnetic"}, "notes_on_the_results": {"notes": ["The Born charges, as means over directions and each element's atoms, are 1.19 for K, 1.33 for Cu and −1.56 for O. A line's dipole needn't follow from the mean Born charges, since their principal values run from 0.86 to 1.47 for K, from −0.20 to 4.53 for Cu and from −2.41 to −0.87 for O.", "The polar mode at 9 cm⁻¹ is so soft that it would need more k-points than we allow.", "The lowest vibration at Γ, at 9 cm⁻¹, is too near zero to tell whether the crystal would distort.", "The remaining notes are on the crystal's structure and ground state.", "Without a U, the gap in r²SCAN of a compound with moments on an open d shell can be several times too narrow."]}, "run_times": {"this_property": ["r²SCAN finite-difference Γ-point phonons with their ground state (36 atoms, 72 k-points, spin-polarised): 48 min on 16 vCPUs (AMD EPYC).", "r²SCAN single point with Berry-phase polarisation, 30 runs (36 atoms, 112 k-points, spin-polarised): 64 s to 5.6 min each on 16 vCPUs, summing to 81 min.", "HSE06 single point (36 atoms, 16 k-points, spin-polarised): 2.4 min on 16 vCPUs (AMD EPYC).", "HSE06 DFPT permittivity and Born charges with their ground state (36 atoms, 16 k-points, further k-points of its own for the field's response, spin-polarised): 28 min on 32 vCPUs (AMD EPYC).", "Together these used 50 vCPU-hours."]}}